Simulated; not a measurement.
{"formula": "HfMn2Pt8", "space_group": "C2/m", "property": "magnetic ground state among collinear orders", "method": {"name": "r²SCAN", "program": "dft", "known_error": "On metals of V to Ni other than oxides and halides in our tests, it told rightly whether a magnet has a net moment or is an antiferromagnet in 82 of 96, made strong magnets' net moments 14% too large on average, and gave moments to 13 of 22 that have no magnetic order. Its competing phases and elements may have used any of our builds. Put on one zero, their energies agreed within 0.13 meV per atom in nine of ten, but about one magnetic run in fifty ended in another state."}, "notes": ["The moments are spins alone, and a site's is that within a sphere whose radius is about 0.4 of its atom's shortest bond.", "A label such as Pt1 counts that element's sites, in the structure's order.", "The values with spin–orbit coupling rest on a further run, with no atom moved and the spins started along c. All the others leave it out.", "Plain r²SCAN's moments in the antiferromagnetic metals that we tested were about right where the measured ones are large, but 1 to 2 μB too high where those are about 2 μB or less. Plain r²SCAN also gives moments, small or large, to many metals that have no magnetic order."], "caution": "Some of these results are doubtful; see the notes after them.", "values": {"magnetic_order": "antiferromagnetic", "kind_of_order_is_decided_in_this_method": true, "net_moment_μB_per_formula_unit": 0.0, "site_moments_μB": {"Mn": [4.03, -4.03], "Pt1": [0.08, -0.08], "Pt2": [0.03, -0.03], "Pt4": [0.07, -0.07]}, "with_spin_orbit": {"sizes_of_spin_moments_μB": {"Mn": 4.01}}, "without_it_on_the_same_k_points": {"sizes_of_spin_moments_μB": {"Mn": 4.03}}, "list_of_orders": [{"order": "the ground state's order (spins opposed in all of the Mn–Mn pairs at 2.94 Å, none at 4.74 Å and none at 6.12 Å)", "energy_meV_per_magnetic_atom": -46}, {"order": "spins opposed in all of the Mn–Mn pairs at 2.94 Å, none at 4.74 Å and all at 6.12 Å", "energy_meV_per_magnetic_atom": -31}, {"order": "spins opposed in all of the Mn–Mn pairs at 2.94 Å, all at 4.74 Å and none at 6.12 Å", "energy_meV_per_magnetic_atom": -30}, {"order": "spins opposed in all of the Mn–Mn pairs at 2.94 Å, all at 4.74 Å and all at 6.12 Å", "energy_meV_per_magnetic_atom": -29}, {"order": "parallel spins", "energy_meV_per_magnetic_atom": 0}]}, "structure": {"cell": {"a": 14.196, "b": 3.979, "c": 6.294, "beta": 106.6}, "sites": [["Hf", "2a", 0, 0, 0], ["Mn", "4i", 0.2752, 0, 0.3585], ["Pt", "4i", 0.0954, 0, 0.4529], ["Pt", "4i", 0.1829, 0, 0.9198], ["Pt", "4i", 0.3615, 0, 0.811], ["Pt", "4i", 0.4522, 0, 0.2778]], "relaxed_in": "r²SCAN", "starting_structure": "a calculated one from the Alexandria database"}, "ground_state": {"method": "r²SCAN", "program": "dft", "energy_above_hull_meV_per_atom": 96}, "notes_on_the_results": {"notes": ["By their coarse meshes of k-points, the list's energies can be several meV off.", "Spins are opposed in all of the Mn–Mn pairs at 2.89 Å and in none at 3.98 Å.", "This is the lowest state found from 12 collinear starts. The list's distances and energies, per Mn, are from rougher runs with fewer k-points, on the structure relaxed from parallel spins. With the two compared states relaxed and with the full k-points, this state lies 49 meV per Mn below parallel spins. The list leaves out further states, from −28 up."]}}